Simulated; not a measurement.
{"formula": "RbYSi2O6", "space_group": "C2/c", "property": "Bader charges", "method": {"name": "r²SCAN, with Bader's analysis of the density", "program": "our DFT code", "known_error": "In our tests on over 100 crystals, our DFT code's and VASP's mean charges of an element differed by 0.01 e in the median, and by about 0.3 e at most, in perchlorates, where our DFT code's match a calculation with all the electrons."}, "notes": ["Sites are numbered by element in the order of the structure's list, and are given only where an element's atoms differ by 0.05 e or more.", "A Bader charge is not an oxidation state: in a salt it's usually smaller, and in an alloy it also counts how the atoms share the space.", "Our own script averages the atoms' charges, and gives any maximum of the density on a bond between two like atoms of a non-metal or metalloid to those atoms.", "The remaining notes are on the crystal's structure and ground state.", "The gap in r²SCAN is typically 20 to 30% too narrow, by our tests."], "values": {"mean_charges_e": {"Rb": 0.85, "Y": 2.3, "Si": 3.32, "O": -1.63}, "charges_of_unlike_sites_e": {"O1": -1.6, "O2": -1.6, "O3": -1.69}, "mean_basin_volumes_Å3": {"Rb": 21.8, "Y": 12.5, "Si": 2.9, "O": 15.9}}, "structure": {"cell": {"a": 10.26, "b": 9.922, "c": 5.44, "beta": 101.5}, "sites": [["Rb", "4e", 0, 0.1808, 0.25], ["Y", "4e", 0, 0.616, 0.25], ["Si", "8f", 0.2202, 0.0812, 0.7966], ["O", "8f", 0.1186, 0.4322, 0.1388], ["O", "8f", 0.1523, 0.2265, 0.7473], ["O", "8f", 0.168, 0.0084, 0.0354]], "relaxed_in": "r²SCAN", "starting_structure": "a calculated one from the Alexandria database"}, "ground_state": {"method": "r²SCAN", "program": "our DFT code", "energy_above_hull_meV_per_atom": 22, "magnetic_order": "none"}, "run_times": {"this_property": ["Our DFT code, r²SCAN single point with Bader charges (20 atoms, 144 k-points): 14 s on 16 vCPUs (Intel Xeon)."]}}